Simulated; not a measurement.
{"formula": "P3TeO9", "space_group": "Cc", "property": "orbital make-up of the electronic states", "method": {"name": "r²SCAN, with Löwdin's projections of the states", "program": "our DFT code", "known_error": "In our tests on 61 crystals, our DFT code and VASP agreed within 0.05 eV on a centre and 1 point on a share nine times in ten, but another choice of orbitals often changes a share by 10 to 60% of itself, and typically moves a centre by 0.1 eV, or by 0.3 for an early metal's d and 0.7 for a metal's p."}, "notes": ["Our DFT code projects the states on free atoms' orbitals, made orthogonal by Löwdin's method, and our own script averages over energy, so counts and shares are approximate.", "A shell's centre is the mean energy of the middle 80% of its filled states, over all its element's atoms, and its marks are the means around their 10% and 90% points. Its count includes its share of the bonds, so a formally empty shell has one too.", "Energies are from the valence-band top, and states are counted down to −12 eV, or −17 for Te 5s. A shell may have gaps between its marks, so its centre is a mean and needn't be a level. Weight in a distant band can pull a mark far out, and the centre too.", "The shares of the highest filled and the lowest empty state are means over any states that are degenerate with them. Those within 0.3 eV can differ, since a flatter band nearby can outweigh that state.", "The rest of the states lies in shells that aren't named, such as most elements' outer s, or in no orbital, as between the atoms.", "These states are calculated without spin–orbit coupling, which would split Te 5p.", "The remaining notes are on the crystal's structure and ground state.", "r²SCAN can choose the wrong magnetic order, or give one to a crystal that really has none."], "caution": "Some of these results are doubtful; see the notes after them.", "structure": {"cell": {"a": 13.209, "b": 7.238, "c": 9.783, "beta": 129.43}, "sites": [["P", "4a", 0, 0.0518, 0], ["P", "4a", 0.0911, 0.378, 0.9348], ["P", "4a", 0.215, 0.1208, 0.843], ["Te", "4a", 0.3636, 0.2386, 0.6698], ["O", "4a", 0.0844, 0.1053, 0.6413], ["O", "4a", 0.1018, 0.2086, 0.0566], ["O", "4a", 0.1516, 0.457, 0.5488], ["O", "4a", 0.1936, 0.3016, 0.9082], ["O", "4a", 0.2224, 0.0478, 0.4373], ["O", "4a", 0.3299, 0.1529, 0.8472], ["O", "4a", 0.3933, 0.384, 0.5025], ["O", "4a", 0.4506, 0.4743, 0.8238], ["O", "4a", 0.4564, 0.1198, 0.2629]], "relaxed_in": "r²SCAN", "starting_structure": "a calculated one from the Alexandria database"}, "values": {"filled_shells": {"P 3p": {"electrons_per_atom": 1.0, "centre_eV": -7.31, "lower_mark_eV": -11.0, "upper_mark_eV": -3.5}, "Te 5s": {"electrons_per_atom": 1.8, "centre_eV": -10.0, "lower_mark_eV": -13.6, "upper_mark_eV": -2.5}, "Te 5p": {"electrons_per_atom": 2.1, "centre_eV": -4.66, "lower_mark_eV": -9.1, "upper_mark_eV": 0.0}, "O 2p": {"electrons_per_atom": 4.8, "centre_eV": -4.76, "lower_mark_eV": -8.8, "upper_mark_eV": -2.3}}, "shares_within_0.3_eV_of_the_valence_band_top_percent": {"Te 5p": 64, "O 2p": 29, "P 3p": 2, "the rest": 6}, "shares_within_0.3_eV_of_the_conduction_band_bottom_percent": {"Te 5p": 75, "O 2p": 17, "P 3p": 2, "the rest": 6}, "shares_of_the_highest_filled_state_percent": {"Te 5p": 61, "O 2p": 31, "P 3p": 1, "the rest": 6}, "shares_of_the_lowest_empty_state_percent": {"Te 5p": 74, "O 2p": 17, "P 3p": 2, "the rest": 6}, "other_spins_edge_below_the_valence_band_top_eV": 1.56, "other_spins_edge_above_the_conduction_band_bottom_eV": 1.57, "top_and_bottom_have_opposite_spins": true}, "ground_state": {"method": "r²SCAN", "program": "our DFT code", "energy_above_hull_meV_per_atom": 69, "magnetic_order": "ferromagnetic", "kind_of_order_is_decided_in_this_method": false}, "notes_on_the_results": {"notes": ["What a shell has below the lowest energy that is counted, as in the 2s bands of N, O and F, is left out, so its count can be short. That limit may run through a band here, so the marks and centres of P 3p may depend on it.", "The remaining notes are on the crystal's structure and ground state.", "The magnetic order is undecided, since the lowest states are too close to rank with confidence.", "Where a spin is spread over several atoms, as here, the gap in r²SCAN was typically about half of HSE06's in our tests."]}, "run_times": {"this_property": ["Our DFT code, r²SCAN single point with density of states (26 atoms, 5×5×5 k-mesh, 10×10×10 k-mesh for the density of states, spin-polarised): 5.1 min on 16 vCPUs (AMD EPYC)."]}}